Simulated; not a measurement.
{"material": "amorphous Mo₆₄Nb₃₆", "family": "amorphous metals", "design": {"base": "Mo", "second": "Nb", "second_percent": 36, "third": null, "third_percent": 0, "fourth": null, "fourth_percent": 0}, "nominal_atomic_percent": {"Mo": 64.0, "Nb": 36.0}, "method": "One cell of this glass, which learned potentials quenched from the melt and DFT then relaxed. One cell's values scatter about the glass's. So fast a quench leaves more disorder than a real glass has, and the composition may really crystallise or unmix. VASP then calculated the cells in r²SCAN at one k-point, without spin. A cell counts as relaxed if no force is over 0.15 eV/Å. For the moduli, our DFT code relaxed the atoms of this cell further, to a tolerance of 0.01 eV/Å, in r²SCAN at one k-point, at VASP's volume and with spin treated as in VASP. No atom moved by more than 0.02 Å. Our DFT code then relaxed the atoms again under each of six strains, at ±1%. A cell gives no moduli if an atom then moves by over 0.15 Å. One k-point is coarse for a metal, so a finer mesh could move the moduli either way. The moduli are Voigt's averages, an upper bound. Neighbours are counted within the mean of their solid-angle shells, and their means are over the atoms. The mean bond length is over all those pairs. The check against measurements used each kind of bond's median instead, and not this mean. The formation energy is from the elements' crystals and molecules, whose runs had their own cutoff and k-meshes, with no correction.", "check_against_measurements": {"summary": "Against measurements on amorphous metals, this method's mean error, and its root-mean-square error in a change, were: density 3% high and 9% (31 cases); Young's modulus 9% low and 17% (58 cases, and 2 with no value). Over amorphous materials of all sorts, they were 1% high and 2% for 50 bond lengths, and 1% high and 13% for 53 coordination numbers. No formation energy or thermal conductivity was compared. Magnetisations were compared almost only for alloys rich in Fe, Co and Ni. The spins start parallel, so a dilute alloy can keep a moment here and really be no ferromagnet, as Co₄₅Y₅₅ did, with 0.12 T. Moduli for which DFT relaxed the atoms under strain, as here, weren't compared with measurements. In those that were, a learned potential proposed how the atoms shift, which relaxes them less fully, and so gives stiffer values. So this record's method is probably further below measured moduli, on average, than that comparison shows.", "properties": {"density": {"bar": "missed, with an error in a change of 9%, against a bar of 5.5% and 80% for predicting no change", "least_change_taken_as_resolved": "10%"}, "Young's modulus": {"bar": "unchecked", "least_change_taken_as_resolved": "22%"}}}, "atoms_in_the_cell": {"Mo": 64, "Nb": 36}, "density_g_per_cm3": 9.272, "youngs_modulus_gpa": 109.449, "mean_coordination": 12.9, "mean_bond_length_angstrom": 2.952, "formation_energy_ev_per_atom": 0.266, "bulk_modulus_gpa": 208.239, "shear_modulus_gpa": 38.746, "failures": [], "structure_from_the_learned_potential": {"cubic_cell_side_angstrom": 11.926, "positions_angstrom": {"Mo": [[6.441, 0.335, 1.315], [0.364, 3.648, 11.066], [0.479, 9.488, 9.61], [1.498, 4.339, 6.155], [10.395, 9.952, 7.606], [1.424, 9.036, 3.283], [9.559, 0.717, 1.564], [3.863, 6.291, 9.238], [6.674, 4.362, 2.667], [5.64, 10.174, 7.65], [10.928, 11.037, 11.745], [1.52, 6.76, 8.285], [9.344, 4.935, 2.219], [5.141, 8.628, 9.728], [11.581, 4.958, 8.61], [2.866, 9.034, 7.915], [5.126, 9.85, 0.558], [6.348, 1.819, 3.838], [11.783, 5.6, 1.239], [7.899, 6.587, 3.575], [5.865, 0.911, 8.38], [10.533, 1.787, 11.241], [3.935, 0.825, 4.362], [4.637, 2.368, 6.353], [2.229, 5.475, 11.19], [8.253, 10.437, 5.941], [3.875, 8.488, 2.711], [1.881, 7.118, 1.357], [2.091, 3.928, 1.521], [5.691, 1.734, 10.868], [7.836, 2.657, 0.977], [3.57, 11.644, 6.952], [10.921, 10.281, 4.898], [10.904, 3.233, 6.192], [4.348, 2.237, 1.741], [10.636, 0.634, 6.487], [8.286, 10.28, 0.927], [6.113, 11.846, 5.716], [9.268, 7.258, 0.847], [1.162, 0.369, 10.573], [6.585, 4.145, 5.329], [3.541, 11.183, 2.501], [11.342, 1.126, 3.946], [6.151, 10.631, 3.24], [1.11, 11.425, 7.882], [4.347, 5.476, 1.883], [10.993, 2.948, 1.643], [7.002, 6.29, 6.541], [11.533, 5.986, 6.058], [9.467, 9.481, 10.272], [7.2, 5.591, 0.385], [3.332, 1.423, 8.907], [8.951, 6.476, 9.972], [3.905, 5.216, 6.417], [8.882, 5.098, 7.657], [11.568, 4.194, 3.76], [8.413, 0.502, 10.872], [9.166, 4.993, 5.022], [11.157, 10.658, 2.436], [10.673, 7.473, 8.317], [7.281, 8.255, 11.259], [2.678, 2.578, 11.183], [11.423, 8.66, 0.812], [10.75, 11.925, 9.256]], "Nb": [[8.677, 11.865, 3.824], [0.534, 2.284, 8.667], [6.456, 6.102, 9.54], [3.87, 9.814, 5.102], [1.712, 2.45, 3.687], [2.35, 7.371, 5.486], [7.565, 3.318, 10.165], [8.898, 9.096, 3.278], [9.47, 7.749, 5.892], [5.704, 3.869, 8.125], [1.89, 5.707, 3.583], [7.781, 8.511, 8.235], [1.747, 10.275, 0.649], [4.697, 7.126, 11.884], [4.891, 7.58, 7.136], [6.482, 7.964, 2.041], [6.542, 10.818, 10.438], [8.251, 11.635, 8.238], [9.734, 2.603, 8.61], [0.903, 0.963, 1.314], [9.011, 2.632, 3.839], [4.915, 4.199, 11.478], [0.462, 8.775, 6.45], [6.535, 8.678, 5.08], [9.775, 4.519, 11.393], [1.433, 11.371, 4.662], [2.424, 8.277, 10.813], [2.673, 4.014, 8.672], [1.593, 1.66, 6.285], [3.447, 10.768, 9.768], [5.019, 6.5, 4.309], [11.609, 6.887, 10.749], [11.19, 7.259, 3.505], [7.872, 2.109, 6.45], [4.069, 3.75, 3.964], [3.801, 0.294, 11.906]]}}, "structure_relaxed_by_dft": {"cubic_cell_side_angstrom": 11.932, "positions_angstrom": {"Mo": [[6.392, 0.35, 1.346], [0.395, 3.696, 11.041], [0.449, 9.503, 9.66], [1.49, 4.258, 6.134], [10.343, 9.993, 7.541], [1.491, 9.009, 3.282], [9.491, 0.76, 1.505], [3.837, 6.312, 9.232], [6.58, 4.454, 2.586], [5.615, 10.189, 7.62], [10.919, 10.99, 11.787], [1.466, 6.736, 8.334], [9.262, 5.059, 2.194], [5.123, 8.665, 9.74], [11.478, 4.911, 8.512], [2.826, 8.988, 7.9], [5.125, 9.865, 0.567], [6.391, 1.885, 3.802], [11.784, 5.614, 1.225], [7.984, 6.518, 3.848], [5.825, 0.885, 8.348], [10.652, 1.791, 11.263], [3.981, 0.853, 4.336], [4.674, 2.37, 6.308], [2.271, 5.481, 11.208], [8.271, 10.52, 5.913], [3.984, 8.464, 2.761], [1.928, 7.16, 1.36], [2.069, 3.95, 1.505], [5.67, 1.701, 10.912], [7.785, 2.703, 1.022], [3.544, 11.593, 6.948], [10.902, 10.18, 4.775], [10.988, 3.135, 6.151], [4.3, 2.293, 1.714], [10.673, 0.587, 6.522], [8.243, 10.304, 0.925], [6.115, 11.834, 5.632], [9.292, 7.236, 0.843], [1.172, 0.373, 10.635], [6.644, 4.238, 5.362], [3.545, 11.204, 2.513], [11.271, 1.171, 3.955], [6.228, 10.575, 3.235], [1.082, 11.453, 7.954], [4.277, 5.5, 1.857], [11.019, 2.976, 1.627], [7.184, 6.299, 6.743], [11.691, 6.072, 5.974], [9.458, 9.441, 10.241], [7.17, 5.601, 0.271], [3.373, 1.424, 8.966], [8.899, 6.486, 9.816], [3.941, 5.163, 6.417], [8.676, 4.613, 7.84], [11.548, 4.309, 3.7], [8.465, 0.553, 10.862], [9.409, 5.06, 5.265], [11.112, 10.695, 2.411], [10.697, 7.466, 8.284], [7.329, 8.295, 11.284], [2.693, 2.556, 11.191], [11.495, 8.649, 0.777], [10.771, 11.878, 9.243]], "Nb": [[8.682, 0.069, 3.809], [0.544, 2.307, 8.704], [6.398, 6.125, 9.543], [3.861, 9.812, 5.07], [1.622, 2.457, 3.671], [2.327, 7.366, 5.549], [7.565, 3.332, 10.24], [8.849, 9.113, 3.238], [9.502, 7.84, 5.886], [5.712, 3.756, 8.227], [1.93, 5.76, 3.592], [7.737, 8.597, 8.223], [1.744, 10.265, 0.739], [4.692, 7.163, 11.881], [4.912, 7.529, 7.151], [6.532, 7.812, 2.085], [6.509, 10.849, 10.49], [8.2, 11.658, 8.28], [9.685, 2.418, 8.603], [0.935, 0.973, 1.364], [8.979, 2.85, 3.711], [4.918, 4.202, 11.476], [0.548, 8.969, 6.463], [6.571, 8.624, 5.145], [9.787, 4.54, 11.334], [1.429, 11.375, 4.588], [2.377, 8.279, 10.814], [2.691, 3.999, 8.66], [1.673, 1.633, 6.323], [3.375, 10.723, 9.792], [5.087, 6.435, 4.344], [11.61, 6.849, 10.758], [11.211, 7.363, 3.459], [7.886, 2.094, 6.401], [4.068, 3.76, 3.961], [3.782, 0.269, 11.918]]}}, "run_times": ["melt and quench on the learned potential PET-MAD-S 1.6, 6 runs (100 atoms): 4,388 to 8,503 s each on 4 vCPUs (AMD EPYC, Intel Xeon).", "tight r²SCAN relaxation in our DFT code, 5 runs (100 atoms): 35 to 80 s each on 16 vCPUs (AMD EPYC).", "r²SCAN relaxations in our DFT code at a strain of each sign, 20 runs (100 atoms): 67 to 164 s each on 16 vCPUs (AMD EPYC, Intel Xeon)."]}